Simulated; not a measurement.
{"formula": "NaAmW2O8", "space_group": "I-4", "property": "orbital make-up of the electronic states", "method": {"name": "r²SCAN, with Löwdin's projections of the states", "program": "our DFT code", "known_error": "In our tests on 61 crystals, our DFT code and VASP agreed within 0.05 eV on a centre and 1 point on a share nine times in ten, but another choice of orbitals often changes a share by 10 to 60% of itself, and typically moves a centre by 0.1 eV, or by 0.3 for an early metal's d and 0.7 for a metal's p."}, "notes": ["Our DFT code projects the states on free atoms' orbitals, made orthogonal by Löwdin's method, and our own script averages over energy, so counts and shares are approximate.", "A shell's centre is the mean energy of the middle 80% of its filled states, over all its element's atoms, and its marks are the means around their 10% and 90% points. Its count includes its share of the bonds, so a formally empty shell has one too.", "What a shell has below the lowest energy that is counted, as in the 2s bands of N, O and F, is left out, so its count can be short.", "Energies are from the valence-band top, and states are counted down to −12 eV. A shell may have gaps between its marks, so its centre is a mean and needn't be a level. Weight in a distant band can pull a mark far out, and the centre too.", "In reality the 5f states of Am are much changed by spin–orbit coupling and by correlation, which are left out, so their figures are only a rough guide.", "The shares of the highest filled and the lowest empty state are means over any states that are degenerate with them. Those within 0.3 eV can differ, since a flatter band nearby can outweigh that state.", "The rest of the states lies in shells that aren't named, such as most elements' outer s, or in no orbital, as between the atoms. Most metals' empty p shells aren't projected on, so their neighbours' counts and shares take in part of that weight.", "The d shell of Am is wide enough to take in part of the neighbours' states, so its weight in the filled states can be too high.", "These states are calculated without spin–orbit coupling, which would split W 5d.", "The remaining notes are on the crystal's structure and ground state.", "Nearly all the compounds of Am from which the hull is built are copies of like elements' compounds, so a missing competing phase is likelier than usual.", "A partly filled 5f shell has several states in r²SCAN, and a calculation can end in one that is up to 0.1 eV per atom above the lowest, with another gap and another ranking of the magnetic orders. In our tests against measurement, r²SCAN bound trivalent americium too weakly, by about 0.8 eV for each Am atom, and tetravalent by 0.4. So it can make americium divalent where it really isn't.", "The ground state's moments on americium are the spins alone, without the orbital moments that spin–orbit coupling brings. In trivalent americium, the usual kind, the orbital moment cancels the spin, so americium may really have no moment.", "r²SCAN puts the filled 5f levels of americium too high and the empty ones too low, so the real gap may be much wider than r²SCAN's, as it was by 1.5 to 2 eV in our tests of three dioxides.", "The ground state's two gaps alone don't show whether spin–orbit coupling has inverted the bands.", "With spin–orbit coupling a gap in r²SCAN is usually too narrow, unless the bands are inverted, so it needn't be nearer the real one than the gap without.", "r²SCAN can choose the wrong magnetic order, or give one to a crystal that really has none."], "caution": "The crystal's structure or ground state is in some doubt; see the notes after the results.", "structure": {"cell": {"a": 5.288, "c": 11.351}, "sites": [["Na", "2a", 0, 0, 0], ["Am", "2c", 0, 0.5, 0.25], ["W", "2b", 0, 0, 0.5], ["W", "2d", 0, 0.5, 0.75], ["O", "8g", 0.1489, 0.2367, 0.4113], ["O", "8g", 0.1577, 0.7387, 0.8343]], "relaxed_in": "r²SCAN", "starting_structure": "a guess, made by putting other elements into another crystal's structure, with its cell estimated from like compounds, by learned potentials and a fit to DFT's volumes"}, "values": {"filled_shells": {"Am 6d": {"electrons_per_atom": 1.1, "centre_eV": -4.91, "lower_mark_eV": -6.3, "upper_mark_eV": -2.7}, "Am 5f": {"electrons_per_atom": 6.2, "centre_eV": -0.45, "lower_mark_eV": -2.1, "upper_mark_eV": 0.0}, "W 5d": {"electrons_per_atom": 3.1, "centre_eV": -5.5, "lower_mark_eV": -6.3, "upper_mark_eV": -4.2}, "O 2p": {"electrons_per_atom": 4.8, "centre_eV": -3.89, "lower_mark_eV": -6.0, "upper_mark_eV": -2.2}}, "shares_within_0.3_eV_of_the_valence_band_top_percent": {"Am 5f": 92, "O 2p": 6, "W 5d": 1, "the rest": 1}, "shares_within_0.3_eV_of_the_conduction_band_bottom_percent": {"Am 5f": 88, "O 2p": 6, "W 5d": 2, "Am 6d": 1, "the rest": 2}, "shares_of_the_highest_filled_state_percent": {"Am 5f": 90, "O 2p": 9, "the rest": 1}, "shares_of_the_lowest_empty_state_percent": {"Am 5f": 89, "O 2p": 4, "W 5d": 4, "Am 6d": 1, "the rest": 2}, "other_spins_edge_below_the_valence_band_top_eV": 1.84, "other_spins_edge_above_the_conduction_band_bottom_eV": 1.89, "top_and_bottom_have_opposite_spins": false}, "ground_state": {"method": "r²SCAN", "program": "our DFT code", "energy_above_hull_meV_per_atom": 0, "magnetic_order": "ferromagnetic", "kind_of_order_is_decided_in_this_method": false}, "notes_on_the_results": {"notes": ["The remaining notes are on the crystal's structure and ground state.", "The magnetic order is undecided, since the lowest states are too close to rank with confidence."]}, "run_times": {"this_property": ["Our DFT code, r²SCAN single point with density of states (12 atoms, 6×6×6 k-mesh, 12×12×12 k-mesh for the density of states, spin-polarised): 88 s on 16 vCPUs (Intel Xeon)."]}}